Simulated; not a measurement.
{"formula": "Hf3GeO8", "space_group": "P-43m", "property": "surface energy and band edges", "of": {"face": "(1 0 0)", "terminations": ["2 O, with 2 Hf at 1.01 Å beneath it as cut", "2 O, with HfGe at 1.03 Å beneath it as cut"]}, "method": {"name": "r²SCAN on a slab, with HSE06 for the band edges that are marked so", "program": "dft", "known_error": "In our tests on ten faces, ionisation energies were on average 0.4 eV off in HSE06 and 0.8 in r²SCAN, and up to 1.1 and 1.7 too low (MgO), and seven faces' affinities 0.3 and 0.4 eV off on average, and up to 0.9 and 1.2; the surface energy is untested."}, "notes": ["The band edges are the crystal's own, and leave out the face's states in the gap, which either side may hold.", "The slab's two sides differ, so its energy and stress are their means, and any pair of numbers is in the order of the terminations.", "The slab is bare and stoichiometric. A learned potential (PET-OMat) chose its cut and starting positions, from which r²SCAN relaxed it, with its middle held. A reconstruction may have been missed.", "The values leave out spin–orbit coupling.", "The remaining notes are on the crystal's structure and ground state.", "The gap in r²SCAN is typically 20 to 30% too narrow, by our tests."], "values": {"mean_surface_energy_J_per_m2": 1.61, "ionisation_energy_eV": [8.12, 7.97], "electron_affinity_eV": [3.22, 3.07], "ionisation_energy_hse06_eV": [8.89, 8.72], "electron_affinity_hse06_eV": [2.78, 2.62], "filled_surface_states_above_valence_top_eV": 0.47, "empty_surface_states_below_conduction_bottom_eV": 0.6, "mean_tensile_surface_stress_averaged_over_directions_N_per_m": 5.7, "outer_atoms_move_out_from_slab_middle_A": [{"O": 0.01}, {"O": -0.1}]}, "structure": {"cell": {"a": 5.036}, "sites": [["Hf", "3c", 0, 0.5, 0.5], ["Ge", "1a", 0, 0, 0], ["O", "4e", 0.2043, 0.2043, 0.2043], ["O", "4e", 0.6997, 0.6997, 0.6997]], "relaxed_in": "r²SCAN", "starting_structure": "a calculated one from the Alexandria database", "slab": {"atoms": 48, "thickness_A": 20.1, "surface_cell": {"a": 5.04, "b": 5.04, "gamma": 90.0}}}, "ground_state": {"method": "r²SCAN", "program": "dft", "energy_above_hull_meV_per_atom": 13, "magnetic_order": "none"}, "notes_on_the_results": {"notes": ["The cut breaks 23.7 Hf–O (2.08 to 2.34 Å) bonds per nm², besides 7.9 Ge–O (2.62 Å) contacts, for the two new faces together."]}, "run_times": {"this_property": ["The learned potential PET-OMat, first guess at the structure, which DFT may not use (12 atoms): 9 s on 4 vCPUs (Intel Xeon).", "The learned potential PET-OMat, screening and relaxations of candidate slabs, 3 runs (at most 128 atoms): from 71 s (1 face) to 4.1 min (9 faces) on 16 vCPUs, summing to 7.2 min.", "r²SCAN single point, 4 runs (cell with vacuum): from 25 s (72 atoms, 9 k-points) to 32 s (60 atoms, 12 k-points) on 16 vCPUs (AMD EPYC), summing to 1.8 min.", "r²SCAN single point, 11 runs: from 8 s (12 atoms, 80 k-points) to 63 s (48 atoms, 16 k-points, cell with vacuum) on 4 vCPUs (AMD EPYC), summing to 5.8 min.", "r²SCAN relaxation in a fixed cell, 6 runs (cell with vacuum): from 23 s (48 atoms, 9 k-points, 7 steps) to 88 s (36 atoms, 12 k-points, 10 steps) on 16 vCPUs, summing to 4.7 min.", "r²SCAN single point with band energies, 3 runs (cell with vacuum): from 36 s (48 atoms, 16 k-points, bands at 24 k-points) to 66 s (60 atoms, 12 k-points, bands at 22 k-points) on 16 vCPUs, summing to 2.8 min.", "r²SCAN single point with band energies (12 atoms, 54 k-points, bands at 1 k-point): 6 s on 4 vCPUs (AMD EPYC).", "HSE06 single point with band energies (12 atoms, 54 k-points, bands at 1 k-point): 15 s on 16 vCPUs (AMD EPYC).", "HSE06 single point, 3 runs (cell with vacuum): from 3.8 min (36 atoms, 9 k-points) to 7.2 min (36 atoms, 6 k-points) on 16 vCPUs, summing to 15 min.", "Together these used 8.9 vCPU-hours.", "These runs were for 3 cuts of its faces together."]}}